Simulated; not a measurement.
{"what": "Modifying a surface, as before an etch: added O, on diamond(111), with one H on each top C atom", "coverage": "2 O atoms in the cell, which is 2.3 per nm², or 1/8 for each (1×1) cell of the unreconstructed face", "series": "The coverage changes, through 1, 2, 8 and 16 in the cell.", "method": "Plane-wave PAW DFT in our DFT code, with a smooth cutoff centred on 570 eV, a Γ-centred 3×3 mesh, a dipole correction, and Gaussian smearing of 0.02 eV, extrapolated to zero. Slabs and gases were relaxed in r²SCAN+rVV10. RPBE, rev-vdW-DF2 and HSE06 are single points on the r²SCAN+rVV10 structures and lattice, and of those only rev-vdW-DF2 has dispersion. The cell keeps the untreated lattice, so a modified layer can be strained. Energies have no zero-point, thermal or spin–orbit terms, and none is a barrier. Each slab's energy had a search for lower electronic states, spin-polarised ones included (a lighter one in HSE06). Each gas is the lowest of a few shapes, in each functional's own lowest spin, which needn't be the measured ground state.", "starting_surface": "C₉₆H₃₂, over 87.7 Å². The slab was cut from the bulk crystal, with 3 bilayers and an H-capped back. The lowest bilayer and its H are held.", "search": "Basin hopping with short anneals, on the learned potentials PET-MAD-XS and PET-MAD-S (1.6), which have no spin, tried 4,507 structures, with the added atoms on the surface, in its bonds and beneath it. The surface's own atoms could move, but none was added or lost. A structure didn't count if a molecule had come off, if two like added atoms had bonded, if one lay among the held atoms, or if it stood over 6 Å above the starting top. DFT calculated 6 of them and relaxed 6, with PET-MAD-S choosing the optimiser's steps. The lowest in this cell needn't be the real surface's form, nor one that it can reach.", "known_errors": "This kind's check against measurements passed for structures, and missed for energies and levels. In r²SCAN+rVV10, 25 bond lengths of adatoms on metals, Si and Ge were off by a mean 1.3% (0.03 Å), and the commonest site was right in all 30 layers, though for I on Ni(100) the lowest structure was a rebuilt one, and not the measured overlayer. It overbound H, O, Cl and I on metals by a mean 12% of the bond to the free atom (0.41 eV in 14 cases, against a mark of 8%), and by 28% in the four with a halogen. On those 14, rev-vdW-DF2 erred by 12% and RPBE by 5%. They take the lowest calculated coverage, which can be below the measured one. In r²SCAN+rVV10, eight changes of a work function, ionisation energy or electron affinity were off by a mean 38% (0.51 eV, against a mark of 25%), and 11 of 12 measured signs were right. The largest error was 87% (2.6 eV), for O on diamond, where the search found a rebuilt layer that the real surface needn't have. No binding energy was checked on a semiconductor. Against nine measured enthalpies of reactions among main-group gases, the bare electronic energies were off by a mean 2% (0.16 eV) in r²SCAN+rVV10, 8% in RPBE, 5% in rev-vdW-DF2 and 2% in HSE06. Against four of tungsten's fluorides, which also lack spin–orbit coupling, r²SCAN+rVV10 overbound by a mean 7% (0.9 eV). Removal energies haven't been checked against measurements, and aren't etch rates. They can jump by several eV between coverages, with how well the hole heals. Of about 1,600 whose remaining atoms another calculation also reached, a fifth were over 10% lower with the rest in its lowest known form. RPBE's removal energies can be far below the others'. In one test each on Si, TiN and HfO₂, relaxing the slabs in RPBE at its own volume raised them by 1, 5 and 19% (up to 0.65 eV), which closed under a fifth of that difference. A second search, twice as hard and from another seed, ended over 0.05 eV a cell above or below the first in 3 of 78 plain overlayers, and in 33 of 76 rebuilt layers. Those 33 differed by a median 3% of the mean reaction energy (0.04 eV), and four by over 10%. On the same structures and one k-point, VASP differed from our DFT code by a mean 0.7% in both 173 reaction energies (0.01 eV) and 100 removal energies (0.03 eV).", "lowest_structure_in_r²SCAN+rVV10": "The added atoms lie on the surface, and break none of its back bonds.", "reaction_energies_eV (negative is downhill)": [{"reaction": "1/2 O₂(g) → O(surface)", "mean_from_the_starting_surface": {"r²SCAN+rVV10": -1.72, "RPBE": -1.25, "rev-vdW-DF2": -1.69, "HSE06": -1.61}, "methods_on_its_sign": "they agree", "mean_from_1_to_2_in_the_cell": {"r²SCAN+rVV10": -1.79, "RPBE": -1.29, "rev-vdW-DF2": -1.75, "HSE06": -1.67}}, {"reaction": "O(g) → O(surface)", "mean_from_the_starting_surface": {"r²SCAN+rVV10": -4.55, "RPBE": -4.14, "rev-vdW-DF2": -4.77, "HSE06": -4.32}, "methods_on_its_sign": "they agree"}, {"reaction": "H₂O(g) → O(surface) + H₂(g)", "mean_from_the_starting_surface": {"r²SCAN+rVV10": 0.76, "RPBE": 1.12, "rev-vdW-DF2": 0.74, "HSE06": 1.01}, "methods_on_its_sign": "they agree"}], "taking_off_an_atom": {"about": "The energy to take one atom of the surface into the gas, alone or with ligands from within 5 Å. PET-MAD-S ranked up to 12 unlike atoms that have enough within that reach, mostly with only their own and the nearest others, and DFT relaxed what the easiest of those left behind. That had no further search, so each value is an upper bound on its reaction's energy in this cell. A lone atom was taken from a modified site. Bonds and moves are net changes, since a like atom can drop into the hole. Only these products were tried.", "from_this_surface": [{"leaves_as": "CO(g)", "its_unpaired_electrons_in_r²SCAN+rVV10": 0, "energy_eV": {"r²SCAN+rVV10": 4.99, "RPBE": 4.03, "rev-vdW-DF2": 4.98, "HSE06": 5.01}, "methods_on_the_sign": "they agree", "bonds_cut": {"C–C": 3, "O–H": 1}, "net_bonds_gained_by_the_rest": {"C–H": 1}, "its_ligands": "It had 1 of its 1 ligand already.", "atoms_tried": 10, "largest_move_of_the_rest_Å": 2.34}, {"leaves_as": "CO₂(g)", "its_unpaired_electrons_in_r²SCAN+rVV10": 0, "energy_eV": {"r²SCAN+rVV10": 3.49, "RPBE": 2.27, "rev-vdW-DF2": 3.5, "HSE06": 3.44}, "methods_on_the_sign": "they agree", "bonds_cut": {"C–C": 3, "C–H": 1, "C–O": 2, "O–H": 2}, "net_bonds_gained_by_the_rest": {"C–H": 3}, "its_ligands": "It had none of its 2 ligands, and took 2 from other atoms.", "atoms_tried": 10, "largest_move_of_the_rest_Å": 1.29}, {"leaves_as": "C(g)", "its_unpaired_electrons_in_r²SCAN+rVV10": 2, "energy_eV": {"r²SCAN+rVV10": 12.22, "RPBE": 10.96, "rev-vdW-DF2": 12.04, "HSE06": 12.67}, "methods_on_the_sign": "they agree", "bonds_cut": {"C–C": 3, "C–O": 1}, "atoms_tried": 1, "largest_move_of_the_rest_Å": 4.75}], "from_the_starting_surface": [{"leaves_as": "CH(g)", "its_unpaired_electrons_in_r²SCAN+rVV10": 1, "energy_eV": {"r²SCAN+rVV10": 11.48, "RPBE": 10.68, "rev-vdW-DF2": 11.51, "HSE06": 11.79}, "methods_on_the_sign": "they agree", "bonds_cut": {"C–C": 3}, "its_ligands": "It had 1 of its 1 ligand already.", "atoms_tried": 2, "largest_move_of_the_rest_Å": 0.11}]}, "the_modified_layer": {"about": "All in r²SCAN+rVV10, as means over each group. For the surface's own atoms, two numbers are the values before and after the modification. Bonds are judged by distance. A back bond joins two of the starting surface's atoms, other than H and terminal groups, and counts as broken once it's 25% longer or another atom has gone into it. ICOHP (more negative for a stronger covalent bond, and not a bond energy) and the bond order ICOBI come from our DFT code's own, still provisional projection, and compare only between bonds of the same elements. Bader's charges are left out where their basins are in doubt. Löwdin's depend on the projection, and show only trends.", "added_atoms": [{"atoms": "2 O, bonded to 1 C and 1 H", "height_over_those_Å": 0.55, "Bader_charge_e": -1.15, "Löwdin_charge_e": -0.54, "O–C": {"length_Å": 1.439, "ICOHP_eV": -11.34, "ICOBI": 0.93}, "O–H": {"length_Å": 0.967, "ICOHP_eV": -9.5, "ICOBI": 0.78}}], "lowest_and_highest_added_atom_over_the_starting_top_Å": [0.35, 0.36], "mean_distance_to_the_nearest_like_added_atom_Å": {"O": 2.62}, "the_surface's_atoms": [{"atoms": "2 C, bonded to 1 O of the added atoms", "rise_Å": 0.02, "Bader_charge_e": [0.02, 0.47], "change_of_Löwdin_charge_e": 0.36, "back_bonds_an_atom": {"before": 3.0, "kept": 3.0}, "kept_back_bonds": {"to": "C", "length_Å": [1.532, 1.54], "ICOHP_eV": [-10.78, -10.71], "ICOBI": [0.967, 0.943]}}], "broken_back_bonds_in_the_cell": 0}, "levels_eV": {"about": "The edges are the highest filled and lowest empty levels on the mesh, from the vacuum over the top face. The whole slab's are often states of its untreated back, so the upper half's take only levels with a third or more of their weight above about the starting slab's middle, and can jump by 1 eV or more as a level crosses that share. They are a thin slab's, which may be surface states, and aren't the bulk's ionisation energy or electron affinity.", "edges": {"r²SCAN+rVV10": {"before": {"whole_slab": [-3.81, -0.7], "upper_half": [-3.81, -0.7]}, "after": {"whole_slab": [-4.07, -0.9], "upper_half": [-4.07, -0.62]}}, "HSE06": {"before": {"whole_slab": [-4.24, -0.72], "upper_half": [-4.24, -0.72]}, "after": {"whole_slab": [-4.54, -0.96], "upper_half": [-4.54, -0.67]}}}, "rise_of_the_vacuum_level_over_the_held_atoms'_potential": {"r²SCAN+rVV10": 0.27, "RPBE": 0.27, "rev-vdW-DF2": 0.26, "HSE06": 0.31}}, "other_structures": {"others_that_r²SCAN+rVV10_relaxed_to_within_0.01_to_0.2_eV_a_cell": 3, "some_with_other_sites_or_bonds (which needn't be the next lowest)": [{"r²SCAN+rVV10_energy_above_this_one_eV_a_cell": 0.84, "added_atoms": "2 O bonded to 1 C and 1 H. Broken bonds of the surface's own: 32. New ones: 32."}]}, "structure": {"about": "Relaxed in r²SCAN+rVV10, in Cartesian Å, and without its 48 deepest atoms.", "cell": [[10.062, 0.0, 0.0], [-5.031, 8.714, 0.0], [0.0, 0.0, 26.0]], "added": ["O -0.03 2.87 9.16", "O 1.30 0.62 9.16"], "others": ["H 0.92 1.44 9.50", "H 0.03 3.77 9.49", "H 8.78 0.71 8.81", "H 2.54 2.91 8.81", "H 0.00 7.26 8.81", "H 6.29 0.73 8.81", "H 1.28 5.12 8.81", "H 2.52 7.26 8.81", "H 5.03 2.90 8.80", "H 3.77 5.08 8.80", "H 3.77 0.72 8.80", "H 6.29 5.08 8.80", "H 7.54 2.90 8.80", "H 5.03 7.26 8.80", "H -1.28 5.11 8.80", "H -2.52 7.26 8.80", "C 1.26 0.71 7.73", "C -0.01 2.91 7.71", "C 8.80 0.72 7.71", "C 2.52 2.90 7.71", "C 3.78 0.72 7.70", "C 5.03 7.26 7.70", "C 7.54 2.90 7.70", "C -2.51 7.26 7.70", "C 6.29 0.73 7.70", "C 0.00 7.26 7.70", "C 2.52 7.26 7.70", "C 5.03 2.90 7.70", "C 3.77 5.08 7.70", "C 1.26 5.09 7.70", "C 6.29 5.08 7.70", "C -1.26 5.09 7.70", "C 0.00 1.45 7.24", "C 1.26 3.63 7.22", "C 2.52 1.45 7.22", "C -1.26 3.63 7.21", "C 1.26 7.99 7.21", "C 7.54 1.45 7.21", "C 3.77 7.99 7.21", "C -3.77 7.98 7.21", "C -1.26 7.99 7.21", "C 5.03 1.45 7.21", "C 0.00 5.81 7.21", "C 3.77 3.63 7.21", "C 5.03 5.81 7.21", "C 6.29 3.63 7.21", "C 2.52 5.81 7.21", "C -2.52 5.81 7.21", "C 0.00 1.45 5.68", "C 2.51 1.45 5.67", "C 1.26 3.63 5.67", "C -3.77 7.99 5.67", "C 3.77 7.99 5.67", "C 7.55 1.45 5.67", "C -1.26 3.63 5.67", "C -1.26 7.99 5.67", "C 1.26 7.99 5.67", "C 5.03 1.45 5.67", "C 3.77 3.63 5.67", "C 5.03 5.81 5.67", "C 0.00 5.81 5.67", "C 6.29 3.63 5.67", "C 2.52 5.81 5.67", "C -2.52 5.81 5.67", "C 1.26 2.18 5.16", "C 0.00 0.00 5.16", "C -1.26 2.18 5.16", "C 2.52 4.36 5.16", "C 3.77 2.18 5.16", "C 0.00 4.36 5.16", "C -2.52 8.71 5.16", "C 7.55 0.00 5.15", "C 6.29 6.54 5.15", "C 5.03 0.00 5.15", "C 1.26 6.54 5.15", "C 3.77 6.54 5.15", "C 6.29 2.18 5.15", "C 7.55 4.36 5.15", "C -1.26 6.54 5.15", "C 5.03 4.36 5.15"]}, "beyond_DFT": {"method": "The RPA is exact exchange and the random-phase approximation's correlation on PBEsol's orbitals, in our DFT code, as single points without spin on the r²SCAN+rVV10 structures, and rSE adds renormalised single excitations. The slabs have one shifted k-point, or 2×2 where that needed a large correction, and 10 Å or more of vacuum, and the response a cutoff of 200 eV, with our DFT code's own corrections for the mesh and that cutoff. A 2×2 mesh moved three such energies by at most 2%, and six with large corrections by 1 to 22% (about 0.02 eV at most). 400 eV moved three on Si(100) by about 1%. These values haven't been checked against measurements.", "k_mesh": "1×1", "reaction": "H₂O(g) → O(surface) + H₂(g)", "mean_from_the_starting_surface_eV": {"RPA": 0.83, "RPA+rSE": 0.65}}, "run_times": ["r²SCAN+rVV10 relaxation of the starting surface in our DFT code, with other functionals' single points (128 atoms): 671 s on 16 vCPUs (AMD EPYC 9755).", "r²SCAN+rVV10 relaxations of a gas in our DFT code, with other functionals' single points, 8 runs (1 to 3 atoms): 29 to 1,543 s each on 8 vCPUs (AMD EPYC).", "relaxations with the treatment undone, on the learned potential PET-MAD-S (1.6): 47 s on 16 vCPUs (Intel Xeon 6975P-C).", "r²SCAN+rVV10 relaxations of the surfaces that products leave behind, in our DFT code, with other functionals' single points, 3 runs (126 to 129 atoms): 1,639 to 3,069 s each on 16 vCPUs (AMD EPYC, Intel Xeon 6975P-C).", "HSE06 single points in our DFT code, from r²SCAN+rVV10's states, 2 runs (128 to 130 atoms): 67 to 91 s each on one H100.", "a look for atoms to remove, on the learned potential PET-MAD-S (1.6): 130 s on 16 vCPUs (AMD EPYC 9755).", "basin hopping on the learned potentials PET-MAD-XS and PET-MAD-S (1.6), 2 runs (130 atoms): 2,225 to 2,695 s each on 16 vCPUs (AMD EPYC).", "r²SCAN+rVV10 relaxations of a coverage's candidates in our DFT code, with other functionals' single points (130 atoms): 681 s on 16 vCPUs (AMD EPYC).", "the RPA on PBEsol's orbitals, in our DFT code, 4 runs (2 to 130 atoms): 11 to 26 s each on one H100."]}